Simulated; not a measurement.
{"formula": "Bi12TiO20", "space_group": "I23", "property": "Seebeck coefficient against doping and temperature", "of": {"carriers": "electrons"}, "method": {"name": "Boltzmann equation at a constant relaxation time, on HSE06's bands with spin–orbit coupling, as our own script fitted them to its levels and r²SCAN's", "program": "The DFT code and BoltzTraP2 26.3.1", "known_error": "In our only tests with gaps over 1 eV in r²SCAN, on three oxides and TiCoSb, whose gaps reach 2.2 eV, it fell short of all 14 measured coefficients, typically by a third."}, "notes": ["BoltzTraP2 interpolated the bands from 53 k-points that symmetry leaves distinct, and misses further points near the edges by about 3 meV.", "Each mass is that of one parabolic band with as many electrons and the same conductivity or Seebeck coefficient.", "While one sign of carrier conducts, the coefficient depends on how the relaxation time changes with energy, and not on its length. The second set of values has scattering in proportion to the density of states, which in doped crystals missed measurements by more, nearly always falling short, and sometimes had the wrong sign.", "The highest power factor is sought among the dopings of 10¹⁷ to 10²¹ per cm³ that give the coefficient the carriers' own sign, and leave the Fermi level within 0.5 eV of the gap.", "Doping only moves the Fermi level in the static crystal's bands, which is crude at 10²¹ per cm³. Phonon drag and polarons are left out, and whether the crystal can be so doped or so heated isn't calculated.", "The remaining notes are on the crystal's structure and ground state.", "With spin–orbit coupling a gap in r²SCAN is usually too narrow, so it needn't be nearer the real one than the gap without."], "caution": "The crystal's structure or ground state is in some doubt; see the notes after the results.", "structure": {"cell": {"a": 10.216}, "sites": [["Bi", "24f", 0.0159, 0.1769, 0.3189], ["Ti", "2a", 0, 0, 0], ["O", "8c", 0.1932, 0.1932, 0.1932], ["O", "8c", 0.3967, 0.3967, 0.3967], ["O", "24f", 0.0125, 0.3667, 0.7479]], "relaxed_in": "r²SCAN", "starting_structure": "a calculated one from the Materials Project"}, "values": {"net_doping_per_cm3": [1e+18, 1e+19, 1e+20, 1e+21], "seebeck_coefficient_microvolt_per_K": {"300 K": [-538, -342, -160, -44], "600 K": [-631, -433, -241, -77], "900 K": [-678, -480, -284, -102]}, "seebeck_coefficient_with_scattering_by_density_of_states_microvolt_per_K": {"300 K": [-491, -296, -125, -2], "600 K": [-581, -383, -192, -37], "900 K": [-631, -433, -238, -71]}, "conductivity_over_relaxation_time_1e18_per_ohm_m_s": {"300 K": [0.028, 0.28, 2.5, 20], "600 K": [0.024, 0.24, 2.3, 18], "900 K": [0.02, 0.2, 2.0, 16]}, "fermi_level_above_the_conduction_band_bottom_eV": {"300 K": [-0.1, -0.04, 0.03, 0.21], "600 K": [-0.26, -0.14, -0.01, 0.19], "900 K": [-0.44, -0.26, -0.08, 0.17]}, "conductivity_mass_in_electron_masses": {"300 K": [1.0, 1.0, 1.1, 1.4], "600 K": [1.2, 1.2, 1.2, 1.6], "900 K": [1.4, 1.4, 1.4, 1.8]}, "seebeck_mass_in_electron_masses": {"300 K": [1.4, 1.4, 1.4, 1.5], "600 K": [1.5, 1.5, 1.5, 1.3], "900 K": [1.4, 1.4, 1.4, 1.2]}, "highest_power_factor_over_relaxation_time_1e10_W_per_m_K2_s": {"300 K": 6.5, "600 K": 16, "900 K": 22}, "doping_at_that_power_factor_per_cm3": {"300 K": 1e+20, "600 K": 3e+20, "900 K": 4e+20}, "seebeck_coefficient_at_that_power_factor_microvolt_per_K": {"300 K": -141, "600 K": -153, "900 K": -175}, "gap_of_these_bands_eV": 3.22}, "ground_state": {"method": "r²SCAN", "program": "dft", "energy_above_hull_meV_per_atom": 0, "magnetic_order": "none"}, "notes_on_the_results": {"notes": ["The bands are r²SCAN's, corrected by a fit to HSE06's own levels at 33 k-points. Near the edges the fit misses a point that is left out of it by about 7 meV, on average.", "The bands have a gap of 3.22 eV, against a gap of 2.58 eV in r²SCAN with spin–orbit coupling.", "Within 0.3 eV of their bottom, the conduction bands have minima at a point near k = (0.7, 0, 0) (6 valleys, in one spin–orbit branch) and at H (one valley, 0.07 eV higher). Here k is in the reciprocal axes of the conventional cell. Valleys with a barrier of under 15 meV between them count as one. Where the coupling parts the spins, a valley that is named for a point may lie beside it.", "The remaining notes are on the crystal's structure and ground state.", "The ground state's band edges weren't searched for again with spin–orbit coupling, so its gap with that may be too wide.", "Without spin–orbit coupling, a wide gap in r²SCAN of an oxide of Bi is typically within about 10% of the measured edge of absorption."]}, "run_times": {"this_property": ["r²SCAN+SOC single point with band energies, 5 runs (33 atoms, 3×3×3 k-mesh): from 23 s (bands at 3 k-points) to 2.0 min (bands at 38 k-points) on 16 vCPUs (Intel Xeon), summing to 5.9 min.", "Gaussian-process model of a hybrid's correction to the bands, 3 runs: 1 to 2 s each on 4 vCPUs, summing to 4 s.", "HSE06+SOC single point with band energies, 5 runs (33 atoms, 2×2×2 k-mesh, bands at 6 k-points, light settings): 5.2 to 5.9 min each on 32 vCPUs (Intel Xeon), summing to 28 min.", "BoltzTraP2, band interpolation and Boltzmann transport (33 atoms, 36 bands, 53 irreducible k-points): 6 s on 4 vCPUs (AMD EPYC).", "BoltzTraP2, band interpolation and search for valleys (33 atoms, 36 bands, 53 irreducible k-points): 2 s on 4 vCPUs (AMD EPYC).", "Together these used 17 vCPU-hours."]}}